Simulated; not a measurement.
{"material": "amorphous SiO₂/largely crystalline HfO₂ with an oxide layer of 75% Ho and 25% Gd", "family": "dipole layers between amorphous silica and largely crystalline hafnia", "design": {"dopant": "Ho", "codopant": "Gd", "share": 25}, "added_cations_1e14_per_cm2": {"Gd": 1.81, "Ho": 5.44}, "method": "Learned potentials made this structure. NEP89 quenched the two films, and PET-MAD relaxed them, and then, with every mass set to 25 u, melted the middle of the stack at 5000 K, held it at 3200 K for 4.5 ps, cooled it to 1400 K in 9 ps and then to 100 K, and relaxed it. r²SCAN in VASP at 420 eV (PAW, Γ point, dipole correction) then relaxed it for up to 12 steps, towards 0.12 eV/Å. Atoms tagged 0 stayed where the potentials put them, and those tagged 2 moved as one body. A threshold shift is the vacuum step of a blank, which is the same stack with a layer of HfO₂, less this stack's. The learned potential is poor for open 4f shells, so it melted Y in place of Gd, and only the DFT relaxation tells the two apart. There Gd is trivalent, with its 4f electrons held in the core, so their levels are left out of the gap. The learned potential is poor for open 4f shells, so it melted Y in place of Ho, and only the DFT relaxation tells the two apart. There Ho is trivalent, with its 4f electrons held in the core, so their levels are left out of the gap. Our DFT code has no PAW file of Eu, Gd or Yb with 4f in the core, so VASP calculated these cells. The undoped ones are our DFT code's.", "check_against_measurements": "This method missed its check: for six elements, differences between mean shifts were 0.32 V off, where 0.25 was allowed and predicting no change gives 0.44. That supports a large change's direction, and not its size. The other quantities are unchecked. Measured with Gd alone, in other stacks: about −0.35 V from a cap of unknown dose, though +0.11 V without the gate's silicon overlayer (Caraveo-Frescas et al., Applied Physics Letters, 2012). No measured shift was compared for Ho.", "limits": "There is no silicon channel, gate metal or fixed charge, and the layer was put at the interface by hand. The potentials have no explicit long-range electrostatics. PET-MAD's energies favour large dipoles more than r²SCAN's do, so it probably exaggerates differences between layers. The slab's free faces can set its gap. The melt's height is fixed by an assumed volume for each oxide, which the added thickness mostly repeats.", "note": "This is one small glass. Its step scatters from glass to glass by 0.6 to 1.2 V, depending on the layer, so only the mean of many is a prediction. A state's shares are of its weight inside VASP's PAW spheres, and another division would give other shares.", "caution": "Some of these results are doubtful; see the notes after them.", "zero_of_the_shifts": "The blank only adds HfO₂ to HfO₂, which should shift nothing, yet its vacuum step lies 0.26 ± 0.05 V from that of the stack with no layer, for an unknown cause. So the zero of these shifts is unsure by about that much, and those from the blank were mostly more negative than the measured ones. This layer's mean shift is negative from the blank and positive from the stack with no layer, so the calculation doesn't show which way it moves a threshold.", "threshold_shift_of_all_cells_V": {"mean": -0.245, "standard_error": 0.076, "cells": 127, "mean_from_the_stack_with_no_layer": 0.015}, "r2SCAN": {"vacuum_step_hafnia_less_silica_eV": -0.529, "slab_gap_eV": 4.034, "highest_filled_state_shares": {"O": 0.91, "Si": 0.0, "Hf": 0.02, "Ho": 0.05, "Gd": 0.02}, "lowest_empty_state_shares": {"O": 0.36, "Si": 0.08, "Hf": 0.16, "Ho": 0.25, "Gd": 0.16}, "threshold_shift_V": -1.116, "largest_force_left_eV_per_angstrom": 0.745, "dopants": {"Gd": {"effective_coordination_number": 5.34, "oxygen_bond_angstrom": 2.264, "share_of_its_oxygens_on_Si": 0.1, "share_of_its_oxygens_on_Hf": 0.8}, "Ho": {"effective_coordination_number": 5.13, "oxygen_bond_angstrom": 2.255, "share_of_its_oxygens_on_Si": 0.4, "share_of_its_oxygens_on_Hf": 0.52}}, "Si_O_Si_bridges": 44, "oxygens_on_one_Si": 8, "O_O_bonds": 0}, "structure_from_the_learned_potentials": {"cell_angstrom": [10.5, 10.5, 29.0], "elements": "O O O O O O Si Si Si O O O Si O Si Si Si Si O O O O O Si O O O Si O O Si O O O Si O O O Si O O Si O O O O O Si Si O Si O O O O O Si O O Si O Si O Si Si Si O O Si O O O O Hf Hf O Hf Hf O O Hf O O O Hf O O O O O O O Hf O Hf O O O O O Hf Hf O O O Hf Hf Hf O Hf O Hf O O O Hf O Hf O O O O O Hf O O O O O Hf O O Hf O Hf O O O Hf O O Hf Hf O O Ho O O Gd O O O Ho Ho Gd O O Ho O O O O Ho Ho", "tags": "11001100000011010001100001110101101101101100000100001011100001010101011112222112122221212122212121222122211211112112121221211112221211111111221211111111111111111111", "positions_angstrom": [[0.585, 5.826, 11.664], [2.91, 5.268, 10.368], [2.245, 6.961, 5.996], [9.739, 0.756, 5.21], [0.979, 1.097, 11.002], [6.309, 10.101, 10.632], [4.377, 3.445, 6.778], [8.325, 4.834, 6.558], [2.793, 5.748, 6.925], [3.972, 4.904, 6.146], [1.731, 2.239, 8.848], [9.006, 8.667, 5.538], [6.129, 9.698, 12.19], [5.972, 5.49, 12.46], [6.05, 4.673, 8.786], [8.635, 0.832, 12.551], [5.438, 9.182, 6.614], [8.047, 7.608, 6.335], [8.058, 1.578, 6.981], [7.313, 10.458, 13.126], [4.241, 7.292, 11.076], [2.16, 9.079, 7.747], [0.265, 2.458, 6.786], [9.608, 6.411, 8.569], [4.755, 3.789, 8.338], [7.119, 3.8, 9.75], [4.344, 7.034, 13.748], [0.551, 10.041, 11.356], [3.973, 8.956, 5.939], [8.822, 6.346, 12.978], [6.451, 1.424, 6.858], [7.963, 1.823, 11.41], [2.651, 5.151, 13.012], [10.213, 9.863, 7.417], [9.466, 5.774, 11.656], [1.495, 3.424, 11.278], [1.187, 9.284, 5.34], [5.527, 5.968, 9.512], [3.158, 5.97, 14.328], [9.506, 5.06, 7.671], [9.163, 6.191, 10.108], [1.928, 4.956, 11.601], [5.422, 9.258, 8.257], [1.712, 4.614, 7.397], [3.032, 2.526, 6.664], [6.487, 8.022, 6.208], [5.645, 2.652, 6.146], [3.956, 6.337, 9.757], [9.346, 2.083, 6.12], [3.34, 6.514, 8.237], [2.411, 8.58, 6.211], [6.914, 4.845, 7.405], [9.53, 10.137, 11.893], [8.411, 7.38, 7.944], [0.541, 9.317, 9.918], [9.769, 2.851, 9.79], [0.806, 2.459, 10.165], [0.404, 7.352, 8.34], [8.251, 6.157, 5.621], [1.647, 2.975, 7.419], [6.047, 0.08, 6.055], [5.263, 6.905, 12.343], [5.942, 1.275, 8.391], [8.352, 3.157, 10.577], [10.173, 9.781, 5.796], [5.359, 0.035, 9.326], [8.738, 3.546, 5.637], [3.995, 0.476, 10.015], [0.667, 8.96, 8.361], [8.801, 4.213, 11.764], [1.724, 9.664, 12.369], [6.061, 3.412, 14.9], [3.601, 4.833, 15.358], [1.955, 4.505, 22.258], [8.952, 4.498, 22.264], [0.204, 0.363, 21.966], [0.209, 7.088, 23.359], [7.212, 8.055, 19.593], [5.549, 9.474, 19.964], [7.206, 5.614, 21.979], [8.938, 0.269, 18.47], [7.206, 0.365, 21.973], [5.458, 5.944, 23.79], [0.188, 3.085, 21.775], [3.705, 1.835, 23.359], [0.066, 9.446, 17.988], [1.954, 0.695, 23.776], [5.088, 1.71, 16.696], [5.452, 3.133, 23.743], [1.916, 9.442, 20.115], [1.964, 8.388, 23.722], [3.722, 8.337, 21.771], [0.2, 1.836, 23.358], [6.999, 6.639, 18.038], [3.713, 7.09, 23.358], [0.372, 4.234, 18.104], [8.959, 8.385, 23.736], [6.933, 3.991, 17.966], [1.959, 5.948, 23.782], [1.947, 3.135, 23.725], [5.459, 9.75, 22.254], [0.257, 8.15, 19.621], [8.955, 0.69, 23.784], [3.708, 0.365, 21.964], [5.463, 8.386, 23.734], [7.17, 2.823, 19.707], [7.077, 2.628, 16.397], [5.458, 4.499, 22.267], [3.694, 9.73, 18.186], [3.678, 2.882, 19.726], [2.045, 2.198, 16.163], [3.83, 2.805, 15.419], [5.45, 0.69, 23.782], [8.988, 1.686, 19.949], [1.925, 4.268, 20.167], [7.203, 1.836, 23.366], [5.512, 4.227, 20.153], [8.954, 9.749, 22.257], [7.331, 9.421, 17.967], [8.962, 5.943, 23.788], [3.713, 3.086, 21.778], [8.379, 0.945, 16.074], [3.71, 5.612, 21.974], [5.516, 0.073, 18.026], [8.689, 3.789, 15.724], [2.02, 1.813, 19.436], [3.714, 6.772, 18.108], [8.946, 3.133, 23.742], [7.201, 3.083, 21.781], [1.957, 9.754, 22.251], [8.952, 9.502, 20.101], [0.205, 5.611, 21.973], [3.664, 8.262, 19.639], [10.378, 1.601, 17.826], [0.203, 2.863, 19.573], [8.85, 4.192, 19.983], [9.446, 1.669, 13.634], [9.02, 7.018, 19.675], [2.015, 5.517, 18.521], [5.424, 6.964, 20.009], [0.203, 8.336, 21.773], [7.211, 7.09, 23.365], [5.363, 5.585, 18.574], [7.212, 8.334, 21.776], [7.234, 1.437, 18.206], [8.948, 5.477, 18.127], [9.0, 8.111, 15.555], [5.21, 1.662, 19.524], [1.863, 0.401, 17.684], [0.488, 6.794, 17.829], [3.705, 4.206, 18.202], [1.908, 9.785, 15.782], [0.511, 8.116, 16.052], [7.532, 4.679, 13.698], [10.272, 2.233, 15.631], [4.697, 10.006, 12.889], [3.54, 1.989, 13.721], [3.676, 9.087, 14.798], [5.402, 9.544, 16.048], [6.365, 8.11, 12.458], [2.222, 7.103, 14.993], [1.948, 6.944, 19.93], [3.164, 0.824, 11.958], [7.516, 9.502, 15.434]]}, "structure_after_r2SCAN": {"cell_angstrom": [10.5, 10.5, 29.0], "elements": "O O O O O O Si Si Si O O O Si O Si Si Si Si O O O O O Si O O O Si O O Si O O O Si O O O Si O O Si O O O O O Si Si O Si O O O O O Si O O Si O Si O Si Si Si O O Si O O O O Hf Hf O Hf Hf O O Hf O O O Hf O O O O O O O Hf O Hf O O O O O Hf Hf O O O Hf Hf Hf O Hf O Hf O O O Hf O Hf O O O O O Hf O O O O O Hf O O Hf O Hf O O O Hf O O Hf Hf O O Ho O O Gd O O O Ho Ho Gd O O Ho O O O O Ho Ho", "tags": "11001100000011010001100001110101101101101100000100001011100001010101011112222112122221212122212121222122211211112112121221211112221211111111221211111111111111111111", "positions_angstrom": [[0.598, 5.634, 11.577], [3.053, 5.38, 10.537], [2.245, 6.961, 5.996], [9.739, 0.756, 5.21], [0.68, 1.136, 10.896], [6.229, 10.156, 10.556], [4.377, 3.445, 6.778], [8.325, 4.834, 6.558], [2.793, 5.748, 6.925], [3.972, 4.904, 6.146], [1.731, 2.239, 8.848], [9.006, 8.667, 5.538], [5.915, 9.977, 12.117], [5.706, 5.854, 12.374], [6.05, 4.673, 8.786], [8.546, 0.884, 12.444], [5.438, 9.182, 6.614], [8.047, 7.608, 6.335], [8.058, 1.578, 6.981], [7.135, 10.685, 12.989], [4.227, 7.619, 10.83], [2.16, 9.079, 7.747], [0.265, 2.458, 6.786], [9.608, 6.411, 8.569], [4.755, 3.789, 8.338], [7.083, 3.816, 9.745], [3.836, 7.366, 13.438], [0.434, 10.068, 11.342], [3.973, 8.956, 5.939], [8.939, 6.488, 12.905], [6.451, 1.424, 6.858], [8.058, 1.755, 11.128], [2.521, 4.997, 13.152], [10.213, 9.863, 7.417], [9.491, 5.763, 11.627], [1.66, 3.34, 11.174], [1.187, 9.284, 5.34], [5.54, 5.991, 9.488], [2.937, 6.197, 14.235], [9.506, 5.06, 7.671], [9.175, 6.197, 10.098], [1.994, 4.869, 11.629], [5.422, 9.258, 8.257], [1.712, 4.614, 7.397], [3.032, 2.526, 6.664], [6.487, 8.022, 6.208], [5.645, 2.652, 6.146], [3.993, 6.429, 9.729], [9.346, 2.083, 6.12], [3.34, 6.514, 8.237], [2.411, 8.58, 6.211], [6.914, 4.845, 7.405], [9.46, 10.065, 12.012], [8.411, 7.38, 7.944], [0.487, 9.308, 9.921], [9.796, 3.148, 9.766], [0.743, 2.52, 10.109], [0.404, 7.352, 8.34], [8.251, 6.157, 5.621], [1.647, 2.975, 7.419], [6.047, 0.08, 6.055], [5.002, 7.252, 12.253], [5.942, 1.275, 8.391], [8.34, 3.229, 10.556], [10.173, 9.781, 5.796], [5.296, 0.051, 9.26], [8.738, 3.546, 5.637], [3.886, 0.504, 9.807], [0.667, 8.96, 8.361], [8.644, 4.291, 11.785], [1.691, 9.82, 12.311], [5.755, 3.508, 14.191], [3.834, 5.32, 15.278], [1.138, 4.698, 21.507], [8.135, 4.692, 21.513], [-0.614, 0.556, 21.215], [-0.608, 7.281, 22.608], [6.388, 8.153, 18.89], [4.769, 9.63, 19.282], [6.389, 5.807, 21.228], [8.164, 0.438, 17.803], [6.389, 0.558, 21.222], [4.641, 6.137, 23.039], [-0.629, 3.278, 21.024], [2.888, 2.028, 22.608], [-0.816, 9.491, 17.26], [1.136, 0.888, 23.025], [4.548, 1.906, 16.011], [4.635, 3.326, 22.992], [1.083, 9.632, 19.308], [1.146, 8.581, 22.971], [2.905, 8.53, 21.02], [-0.618, 2.029, 22.607], [6.184, 6.771, 17.283], [2.896, 7.283, 22.607], [-0.341, 4.321, 17.299], [8.142, 8.578, 22.985], [6.134, 4.109, 17.23], [1.142, 6.141, 23.031], [1.13, 3.328, 22.974], [4.642, 9.943, 21.503], [-0.6, 8.262, 18.921], [8.138, 0.883, 23.033], [2.891, 0.558, 21.213], [4.646, 8.579, 22.983], [6.402, 3.057, 18.982], [6.529, 2.654, 15.751], [4.641, 4.692, 21.516], [2.99, 9.781, 17.472], [2.872, 3.049, 19.008], [1.657, 2.506, 15.635], [3.427, 3.144, 14.96], [4.633, 0.883, 23.031], [8.222, 1.892, 19.258], [1.086, 4.454, 19.454], [6.385, 2.029, 22.615], [4.694, 4.412, 19.382], [8.137, 9.942, 21.506], [6.568, 9.538, 17.344], [8.144, 6.136, 23.037], [2.896, 3.279, 21.026], [7.694, 0.908, 15.61], [2.893, 5.805, 21.223], [4.774, 0.215, 17.389], [8.119, 4.053, 15.395], [1.219, 1.997, 18.82], [2.852, 6.905, 17.427], [8.129, 3.326, 22.991], [6.384, 3.276, 21.03], [1.14, 9.947, 21.5], [8.17, 9.658, 19.407], [-0.612, 5.804, 21.222], [2.886, 8.351, 18.925], [9.702, 1.702, 17.255], [-0.587, 3.043, 18.891], [8.071, 4.388, 19.2], [9.317, 1.852, 13.426], [8.192, 7.165, 18.931], [1.212, 5.686, 17.861], [4.603, 7.103, 19.191], [-0.614, 8.529, 21.022], [6.394, 7.283, 22.614], [4.532, 5.7, 17.697], [6.395, 8.527, 21.025], [6.458, 1.556, 17.636], [8.147, 5.688, 17.28], [8.083, 7.637, 15.263], [4.332, 1.804, 18.754], [1.066, 0.322, 17.253], [-0.291, 6.903, 17.164], [2.845, 4.337, 17.481], [1.055, 9.834, 15.249], [-0.308, 8.11, 15.374], [7.264, 5.064, 13.584], [9.966, 2.698, 15.336], [4.455, 10.359, 12.641], [3.226, 2.274, 13.302], [2.894, 9.361, 14.313], [4.72, 9.727, 15.479], [6.088, 8.426, 12.645], [1.708, 7.127, 14.706], [1.132, 7.122, 19.264], [2.988, 1.092, 11.63], [6.836, 9.35, 15.089]]}, "notes_on_the_results": {"known_limit": "Where our DFT code holds a lanthanide's 4f shell in the core, it uses pslibrary's PAW files with an added f projector. That projector was set by agreement with VASP, so a repeat in VASP isn't wholly independent. "}, "run_times": ["melt and quench of 2 cells with the learned potential PET-MAD, 64 runs (164 atoms): 2,476 to 5,236 s each on 4 vCPUs (AMD EPYC, Intel Xeon).", "r²SCAN relaxation in VASP, 128 runs (164 atoms): 1,748 to 6,874 s each on 16 vCPUs (AMD EPYC, Intel Xeon).", "HSE06 single point in VASP, 4 runs (164 atoms): 1,313 to 2,103 s each on 16 vCPUs (AMD EPYC, Intel Xeon)."]}